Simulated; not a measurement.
{"property": "core-level binding energies and their shifts (XPS)", "surface": "bare InP(110)", "species": "Cl2 (chlorine), after a reaction on the surface. It is split into Cl (bonded to the surface's In) and Cl (bonded to the surface's P). Within the adsorbate 1 Cl–Cl bond opened.", "structure_from": "r²SCAN+rVV10 in our DFT code relaxed it, after a search with a learned potential. That search was for the whole adsorbate and met this product on the way, so other products may lie lower, and the barrier to it wasn't calculated. In that functional it lies at -3.39 eV from the clean slab and the free adsorbate.", "series": ["Core levels of the products of the adsorption of chlorinating gases on bare InP(110), changing the gas", "Core levels of the products of the adsorption of Cl2 on the bare (110) faces of zinc-blende semiconductors, changing the compound"], "slab": "The slab was cut from the bulk crystal, with 5 atomic layers and a bare, relaxed back. The lowest 2 are held. Here its cell has 30 In, 30 P and 2 Cl in all, on 1.47 nm², which makes 0.68 of the added species per nm².", "definition": "A binding energy is the energy that takes one electron out of that atom's core shell, with the other electrons relaxed and the nuclei held, as in the main line of an X-ray photoelectron spectrum (XPS). It counts from the clean face's vacuum level, with the substrate's own lines held where they are on the clean face, as spectra are aligned in practice. A measured spectrum counts from the sample's Fermi level, and so lies several eV lower, so it's the distances between the lines here, the substrate's included, that compare with one. A shift is this line less the other, so that a positive one is a higher binding energy. Its initial-state part is the change in the depth of the shell's Kohn–Sham level without a hole, and its final-state part is the rest, which is negative where the hole is better screened. Satellites, multiplets and vibrations are left out.", "method": "Plane-wave PAW DFT in VASP 6.6.1, in r²SCAN, HSE06 and PBEsol, all on that one structure, with a cutoff of 450 eV, real-space projectors, Gaussian smearing of 0.05 eV, a shifted 2×2 mesh, and the Coulomb kernel cut off across the vacuum. The PAW files are In_d, P_GW and Cl_GW. Each energy is the difference of two self-consistent total energies, with and without the hole (ΔSCF). The hole is spherical and has no spin, and the rest of the core is frozen. The runs have no spin. The electron leaves the slab. Our own classical correction turns the thin slab, with a hole in every cell, into a thick solid with one hole. It treats the hole as a charge in a layered dielectric (after Komsa and Pasquarello, Phys. Rev. Lett. 110, 095505, 2013), whose permittivity is the slab's own answer to a field in r²SCAN. With a hole the bands' fillings are held, with few or no empty bands, so VASP's warnings of too few bands and of their order are expected. The energy is minimised until a step gains under 3 meV, or for at most 16 steps (twice, if those still gain over 30), in PBEsol from the ground state's orbitals, and then in each other functional from the last one's. That aims at the state which grows out of the ground state, though where the hole pulls an empty level down, electrons can drift into it. HSE06 took one point of that mesh, plus r²SCAN's change from there to the whole mesh. Charges are Bader's, from critic2, and count the hole's own. They're only a rough guide to a shift, since a hole makes its atom's basin swell, and the border between two atoms of one element moves easily. So a species' gain of Bader electrons overstates what the hole draws from the slab, most of all where its atom is bonded to the surface. A bond here is a distance within about 0.4 Å of the sum of two covalent radii.", "scale": "The calculation gives only differences, so each functional is made to match one measured line of each element, which no shift depends on: Cl 2p3/2 at 207.39 eV in HCl gas (as given by Beach, 1985); In 3d5/2 at 443.9 eV from the Fermi level in indium (as given by the X-Ray Data Booklet), with HSE06 made to match r²SCAN on InMe3 gas instead; P 2p3/2 at 137.04 eV in PH3 gas (our estimate from the 136.87 eV of Perry et al., 1974, on a later calibration). ", "known_errors": "Our lab check was on bare and ended faces of Si, Ge, diamond and SiC, small organic molecules on Si and Ge, and bare III–V faces. r²SCAN missed 31 measured shifts between two lines of one element in one sample by 0.12 eV on average, or 25% of their mean size (HSE06 by 0.12 eV and PBEsol by 0.14 eV), and by 0.6 at most, and had the right sign in 24 of the 25 of 0.2 eV or more. It missed 6 distances between lines of unlike elements by 0.17 eV on average, or 0.06% (HSE06 by 0.16 eV and PBEsol by 0.24 eV), and by 0.3 at most. In a change of those from one species or surface to another it missed by 0.23 eV, or 25% of the changes' mean size. That met our own marks. It had no case like this one, with such a species on this sort of substrate, so these values' errors may be larger. The scale of In is set in a metallic crystal, and carries over to other materials less well. On such scales r²SCAN's binding energies of gases were off from measurements by -0.1 to +0.1 eV for Sn, -1.2 to -0.3 eV for Ti, -1.1 to -0.3 eV for Cr, +0.3 to +0.4 eV for Fe and +0.2 to +0.9 eV for Co (at most 0.3%), and no other element was tested. A distance between such a line and another element's has that error too, and shifts between like compounds should be surer. On the molecules by which we chose the PAW files, r²SCAN's shifts differed on average from those of all-electron PySCF, whose whole core relaxes, by 0.09 eV for Cl (3%; 7 molecules; 0.03 eV in the final-state part alone), 0.04 eV for In (2%; 3 molecules; 0.08 eV in the final-state part alone) and 0.25 eV for P (7%; 6 molecules; 0.10 eV in the final-state part alone). In tests on a few insulators and semiconductors, a line moved by 0.03 eV on average and 0.16 at most with the holes twice as far apart, at the same coverage (21 holes, in PBEsol); by 0.03 eV on average and 0.10 at most with a thicker slab (9 holes, in PBEsol); by 0.01 eV on average and 0.08 at most with a finer k-mesh (15 holes, in PBEsol); by 0.03 eV on average and 0.13 at most with a cutoff of 600 eV and exact projectors (9 holes, in r²SCAN). Between our thin slabs of one compound, the distance of the substrate's own lines from each other varies by up to about 0.4 eV (0.7 in SrTiO₃). No shift of a surface species from a free molecule was checked against measurements, and such a one also has the error of the face's vacuum level. The lines are for this coverage, and include the field of the species in the other cells. In three PBEsol tests outside metals, a quarter of the coverage moved a line by 0.14 to 0.37 eV, or 14 to 27% of the species' change to the vacuum level. A line also depends on its structure: bonds 0.02 Å shorter moved one molecule's Hf 4f by 0.22 eV.", "substrate": {"about": "Its own lines are of a hole on one atom near the clean slab's middle, which is only 4 Å under its outermost atoms, moved by their initial-state shifts to the mean of that element's atoms there.", "binding_energy_eV": {"In 3d5/2": {"r²SCAN": 449.21, "HSE06": 449.18, "PBEsol": 449.12}, "P 2p3/2": {"r²SCAN": 133.32, "HSE06": 133.34, "PBEsol": 133.51}}, "electronic_permittivity_in_the_slab's_middle_in_r²SCAN": 10.0, "change_of_the_vacuum_level_from_the_clean_face's_in_r²SCAN_eV": 0.42}, "lines": [{"line": "Cl 2p3/2", "atom": "Cl1", "which_is": "Cl, bonded to P of the surface", "atoms_like_it_with_itself": 1, "bond_lengths_ang": {"surface P": [2.08]}, "height_over_the_clean_face's_outermost_heavy_atom_ang": 1.1, "binding_energy_eV": {"r²SCAN": 204.32, "HSE06": 204.28, "PBEsol": 204.22}, "shifts": [{"from": "free Cl2's Cl bonded to Cl", "eV": {"r²SCAN": -3.6, "HSE06": -3.62, "PBEsol": -3.69}, "initial-state_part_in_r²SCAN_eV": -0.85, "final-state_part_in_r²SCAN_eV": -2.75}], "in_r²SCAN": {"bader_charge_without_and_with_the_hole_e": [-0.57, 0.05], "species'_gain_of_bader_electrons_with_the_hole": 0.35, "correction_for_the_hole's_images_already_included_eV": 2.1}}, {"line": "Cl 2p3/2", "atom": "Cl2", "which_is": "Cl, bonded to In of the surface", "atoms_like_it_with_itself": 1, "bond_lengths_ang": {"surface In": [2.37]}, "height_over_the_clean_face's_outermost_heavy_atom_ang": 1.7, "binding_energy_eV": {"r²SCAN": 202.52, "HSE06": 202.46, "PBEsol": 202.57}, "shifts": [{"from": "free Cl2's Cl bonded to Cl", "eV": {"r²SCAN": -5.4, "HSE06": -5.43, "PBEsol": -5.34}, "initial-state_part_in_r²SCAN_eV": -2.85, "final-state_part_in_r²SCAN_eV": -2.55}], "in_r²SCAN": {"bader_charge_without_and_with_the_hole_e": [-0.63, 0.06], "species'_gain_of_bader_electrons_with_the_hole": 0.29, "correction_for_the_hole's_images_already_included_eV": 2.23}}, {"line": "In 3d5/2", "atom": "In3", "which_is": "surface In bonded to 3 P, and to Cl of the species", "atoms_like_it_with_itself": 1, "bond_lengths_ang": {"P": [2.51, 2.56, 2.66], "species Cl": [2.37]}, "height_over_the_clean_face's_outermost_heavy_atom_ang": -0.2, "binding_energy_eV": {"r²SCAN": 449.21, "HSE06": 449.19, "PBEsol": 449.13}, "shifts": [{"from": "the substrate's own line", "eV": {"r²SCAN": 0.0, "HSE06": 0.01, "PBEsol": 0.01}, "initial-state_part_in_r²SCAN_eV": -0.3, "final-state_part_in_r²SCAN_eV": 0.3}], "in_r²SCAN": {"bader_charge_without_and_with_the_hole_e": [1.09, 1.28], "correction_for_the_hole's_images_already_included_eV": 2.02}}, {"line": "P 2p3/2", "atom": "P4", "which_is": "surface P bonded to 3 In, and to Cl of the species", "atoms_like_it_with_itself": 1, "bond_lengths_ang": {"In": [2.56, 2.58, 2.66], "species Cl": [2.08]}, "height_over_the_clean_face's_outermost_heavy_atom_ang": -0.4, "binding_energy_eV": {"r²SCAN": 134.84, "HSE06": 134.88, "PBEsol": 134.89}, "shifts": [{"from": "the substrate's own line", "eV": {"r²SCAN": 1.52, "HSE06": 1.54, "PBEsol": 1.38}, "initial-state_part_in_r²SCAN_eV": 1.15, "final-state_part_in_r²SCAN_eV": 0.37}], "in_r²SCAN": {"bader_charge_without_and_with_the_hole_e": [-0.11, -0.32], "correction_for_the_hole's_images_already_included_eV": 1.98}}], "agreement_of_the_functionals": {"shifts_whose_sign_they_agree_on": 3, "shifts_whose_sign_they_disagree_on": 0, "other_shifts_within_0.1_eV_of_zero_in_one_or_more": 1, "their_mean_span": "0.09 eV, or 3% of the shifts' mean size"}, "clean_face's_top_atoms'_binding_energies_in_r²SCAN_eV": ["P bonded to 3 In, 0.0 Å deep: 133.15", "In bonded to 3 P, 0.7 Å deep: 449.51"], "structure": {"about": "In Å, with z along the outward normal. The atoms with lines are numbered, and the rest of the species and the slab's nearest atoms follow.", "cell_ang": [[12.486, 0.0, 0.0], [0.0, 11.772, 0.0], [0.0, 0.0, 21.0]], "atoms": ["Cl1 0.00 0.00 0.00", "Cl2 -2.10 -4.12 0.53", "In3 -2.42 -2.73 -1.37", "P4 -0.13 -1.39 -1.54", "P -4.29 -1.08 -1.10", "P -2.19 -4.24 -3.43", "In 2.18 -2.46 -1.80", "In -0.12 0.19 -3.57"]}, "run_times": ["the ground state of a slab in VASP, in PBEsol and then r²SCAN, with its answer to a field (62 atoms): 624 s on 16 vCPUs (AMD EPYC).", "the ground state of a slab in VASP, in PBEsol and then r²SCAN and then HSE06 (62 atoms): 1,436 s on 16 vCPUs (Intel Xeon).", "a core hole of a slab in VASP, in PBEsol and then r²SCAN, 4 runs (62 atoms): 417 to 583 s each on 16 vCPUs (AMD EPYC, Intel Xeon).", "a core hole of a slab in VASP, in PBEsol and then r²SCAN and then HSE06, 4 runs (62 atoms): 1,182 to 1,293 s each on 16 vCPUs (AMD EPYC)."]}